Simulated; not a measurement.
{"formula": "ZrPN3", "space_group": "C2/c", "property": "relaxed structure and formation energy", "method": {"name": "r²SCAN", "program": "dft", "known_error": "On compounds other than oxides and halides in our tests, it missed measured formation enthalpies by 0.06 eV per atom and volumes by 1.6% on average. Its competing phases and elements may have used any of our builds. Put on one zero, their energies agreed within 0.13 meV per atom in nine of ten, but about one magnetic run in fifty ended in another state."}, "notes": ["DFT took every step of the relaxation. No distortion of lower symmetry was looked for, except any that an order of spins or orbitals brings, so the crystal may be unstable against one.", "The hull is built from a list of measured and predicted phases of these elements, in the same method. Most of those were relaxed by a learned potential and then loosely by DFT, which in a few left the potential's cell as it was.", "In our tests the cohesive energies of 22 transition metals missed by 0.4 eV per atom on average, and a compound carries its elements' errors in proportion.", "A label such as Zr1 counts that element's sites, in the structure's order.", "The formation energy is relative to ω-Zr (lower in r²SCAN than its usual form), black P (measured enthalpies usually start from red P or else from white P, which lies higher) and N₂ molecules.", "Our list of phases has no other structure of this formula, so none was compared.", "The gap in r²SCAN is typically 20 to 30% too narrow, by our tests."], "caution": "Some of these results are doubtful; see the notes after them.", "values": {"formation_energy_eV_per_atom": -1.2, "energy_above_hull_meV_per_atom": 0, "cohesive_energy_eV_per_atom": 5.89, "band_gap_eV": 2.39, "gap_is_direct": false, "least_direct_gap_eV": 2.79, "density_g_per_cm3": 4.94, "volume_Å3_per_atom": 11.04, "magnetic_order": "none", "dimensions_of_bonding": 3, "is_polar": false, "nearest_neighbours_Å": {"P–N": 1.59, "Zr–N": 2.06}, "neighbours": {"Zr1": "6 N (2 at 2.06, 2 at 2.15 and 2 at 2.31 Å) [ZrN₆ octahedron, uneven bonds, angles 75 to 97°]", "Zr2": "8 N at 2.17 to 2.51 Å", "P": "4 N at 1.59 to 1.71 Å", "N1": "1 P at 1.61 Å and 3 Zr (1 at 2.15, 1 at 2.31 and 1 at 2.42 Å)", "N2": "1 P at 1.59 Å and 2 Zr at 2.06 and 2.17 Å", "N3": "2 P at 1.69 and 1.71 Å (131° apart) and 2 Zr at 2.45 and 2.51 Å"}, "shortest_distances_of_other_pairs_Å": {"Zr–Zr": 3.21}, "lowest_mixture_of_other_formulas": [{"formula": "P3N5", "space_group": "C2/c", "share_of_atoms": 0.533, "formation_energy_eV_per_atom": -0.421, "structure_is_from": "the Materials Project"}, {"formula": "Zr3N4", "space_group": "Pnma", "share_of_atoms": 0.467, "formation_energy_eV_per_atom": -1.806, "structure_is_from": "the Materials Project"}], "energy_above_that_mixture_meV_per_atom": -132}, "structure": {"cell": {"a": 9.821, "b": 8.862, "c": 5.261, "beta": 105.36}, "sites": [["Zr", "4e", 0, 0.1034, 0.25], ["Zr", "4e", 0, 0.6739, 0.25], ["P", "8f", 0.2097, 0.4079, 0.2533], ["N", "8f", 0.1211, 0.1043, 0.6561], ["N", "8f", 0.1285, 0.2578, 0.1343], ["N", "8f", 0.1435, 0.4698, 0.5002]], "relaxed_in": "r²SCAN", "before_relaxation": {"source": "a calculated one from the Alexandria database", "space_group": "C2/c", "cell": {"a": 9.903, "b": 8.958, "c": 5.277, "beta": 105.05}, "sites": [["Zr", "4e", 0, 0.1042, 0.25], ["Zr", "4e", 0, 0.6725, 0.25], ["P", "8f", 0.2099, 0.4083, 0.2542], ["N", "8f", 0.1215, 0.1038, 0.6567], ["N", "8f", 0.1289, 0.259, 0.1345], ["N", "8f", 0.1434, 0.4691, 0.5026]]}}, "notes_on_the_results": {"notes": ["Through its 6 N, Zr1 shares edges with 5 Zr, and corners with 6 P. Through its 8 N, Zr2 shares edges with 5 Zr and 4 P, and corners with 4 P. Through its 4 N, P shares edges with 2 Zr, and corners with 5 Zr and 2 P (P–N–P 131°).", "Started from a learned potential's guess instead, DFT relaxes the crystal into another form, which isn't clearly lower.", "No moments survive from a start with parallel spins.", "The band gap is indirect, from the zone-boundary point k = (1, 0, 0) to a point near k = (0.14, 0, −0.41). The least direct gap lies at a point near k = (0.11, 0, −0.42). Here k is in the reciprocal axes of the conventional cell."]}, "run_times": {"relaxation_and_ground_state": ["The learned potential PET-MAD, first guess at the structure, which DFT may not use (20 atoms): 11 s on 4 vCPUs (Intel Xeon).", "r²SCAN single point, 2 runs (20 atoms, spin-polarised): 11 s (48 k-points) and 12 s (45 k-points) on 4 vCPUs (AMD EPYC).", "r²SCAN single point, 2 runs (20 atoms): 9 s (168 k-points) and 10 s (180 k-points) on 16 vCPUs (AMD EPYC).", "r²SCAN relaxation, 3 runs (20 atoms): from 7 s (30 k-points, 6 steps) to 10 s (45 k-points, 10 steps) on 16 vCPUs (AMD EPYC), summing to 24 s.", "r²SCAN single point with band energies (20 atoms, 48 k-points, bands at 90 k-points): 10 s on 16 vCPUs (AMD EPYC).", "r²SCAN single point with band energies (20 atoms, 48 k-points, bands at 32 k-points): 14 s on 4 vCPUs (AMD EPYC).", "Together these used 17 vCPU-minutes."]}}